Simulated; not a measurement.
{"formula": "Ti2CrPt2CuAl2", "space_group": "P-4m2", "property": "magnetocrystalline anisotropy and orbital moments", "method": {"name": "r²SCAN with spin–orbit coupling, in the projected form, by second variation, summed by tetrahedra", "program": "dft", "known_error": "On 20 ferromagnetic metals in our tests, given their measured structures and orders, it had the measured easy direction for 16 and the anisotropy constant within a factor of two for 10, but another order can reverse its sign. r²SCAN has no unique form for spins that can tilt. On 60 random magnets with small cells, in the DFT code but with smearing, older PAW data and coarser k-meshes, the spin–orbit part in its multicollinear form, which we trust less, differed from the projected form's by a median of 21%, and had the other sign for 6. In the projected form, second variation came within 10% of self-consistent runs for 56 of the 58 of those that had both."}, "notes": ["With so heavy an element, second variation can be a third off a self-consistent result.", "The anisotropy is for 0 K, and includes the dipolar energy. We haven't tested the orbital moments against measurements.", "An element's sites are numbered as they come in the structure.", "The remaining notes are on the crystal's structure and ground state.", "r²SCAN puts the magnetic metals Cr, Fe and Co too low in energy beside many of their compounds, so one that has been made can seem unstable, most of all where that element is among its competing phases."], "caution": "The crystal's structure or ground state is in some doubt; see the notes after the results.", "values": {"anisotropy_constant_MJ_per_m3": 0.11, "anisotropy_energy_meV_per_magnetic_atom": 0.077, "easy_axis": "c", "direction_is_clear_of_the_k_point_error": false, "orbital_moments_μB": {"spins along c": {"Ti": -0.005, "Cr": 0.018, "Pt1": 0.005}, "spins along a": {"Ti": 0.002, "Cr": 0.015, "Pt1": 0.006}}}, "structure": {"cell": {"a": 4.284, "c": 6.147}, "sites": [["Ti", "2g", 0, 0.5, 0.2437], ["Cr", "1a", 0, 0, 0], ["Pt", "1b", 0.5, 0.5, 0], ["Pt", "1d", 0, 0, 0.5], ["Cu", "1c", 0.5, 0.5, 0.5], ["Al", "2g", 0, 0.5, 0.75]], "relaxed_in": "r²SCAN", "starting_structure": "a calculated one from the Open Quantum Materials Database"}, "ground_state": {"method": "r²SCAN", "program": "dft", "energy_above_hull_meV_per_atom": 52, "magnetic_order": "antiferromagnetic"}, "notes_on_the_results": {"notes": ["In the calculated order, spins are parallel out to 6.06 Å, and opposed in all of the Cr–Cr pairs at 6.15 Å and in all at 7.49 Å. The real crystal's pattern can be another.", "Spin–orbit coupling is added to the collinear state by second variation. In r²SCAN the spin moments within atomic spheres are Ti ±0.12, Cr ±0.49 μB.", "The easy axis comes out as c. Spins at right angles to it, along a, cost 0.077 meV per magnetic atom more, so K = 0.109 MJ/m³, to within about 0.087 from the k-points and how they are summed. K is too near its error, so which direction is easier isn't settled.", "In meV per magnetic atom, the energy along a less that along c is made of −0.045 from spin–orbit coupling in second variation with smearing, +0.122 from removing the smearing and −0.001 from the dipolar fields between the atoms (without a sample's shape). Half the change in each element's spin–orbit energy is Ti +0.011, Cr −0.031, Pt −0.028, Cu −0.002, Al +0.000. That splits what two elements cause together equally between them, and would add up to the first part if second order were exact. The shares leave out what removing the smearing adds, so they are at best a rough guide to which element causes the anisotropy.", "Orbital moments are means over a site's atoms, projected on orthogonalised (Löwdin) atomic orbitals, in second variation, and positive where parallel to the atom's spin.", "The dipolar part is summed over the spin density of the run without spin–orbit coupling. It leaves out each atom's field on itself, taking an atom to be all the points that lie nearest to it.", "In its projected form, r²SCAN sees the spin density only along the direction that is being tested, so a tilt of the spins away from that direction has no exchange field.", "The finest k-mesh has 6,561 points. The directions' energies are summed on it by tetrahedra, which have no smearing but converge more slowly with the k-mesh. The density, the spin and orbital moments and the elements' shares have a Gaussian smearing of 0.1 eV. The PAW data and the cutoff, of 627 eV, are the defaults of the DFT code.", "The remaining notes are on the crystal's structure and ground state.", "Only some starts reach its moments, and DFT often gives such a metal moments that the real one lacks, so this one's may not be real."]}, "run_times": {"this_property": ["r²SCAN single point (16 atoms, 243 k-points, spin-polarised): 53 s on 8 vCPUs (Intel Xeon).", "NumPy and SciPy, dipolar sum over the spin density: 9 s on 8 vCPUs (Intel Xeon).", "r²SCAN single point with force-theorem magnetic anisotropy, continued from the converged state, 2 runs (16 atoms, 243 k-points, spin-polarised): 7.9 min (1,944-point k-mesh for the non-self-consistent bands) and 17 min (6,561-point k-mesh for the non-self-consistent bands) on 8 vCPUs (Intel Xeon).", "Together these used 3.5 vCPU-hours."]}}